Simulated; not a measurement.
{"material": "amorphous Si₈₄Al₁₆ oxide", "nominal_atomic_percent": {"Al": 5.48, "O": 65.75, "Si": 28.77}, "how_its_cells_were_made": "The learned potential PET-MAD-S 1.6 cooled 6 melts of about 101 atoms (starting temperature 4300 to 4500 K) at 94 to 99 K/ps, with its pressure corrected to DFT's, to 45% of their starting temperature, and then to 300 K in a few ps. VASP, in r²SCAN+rVV10 without spin, then relaxed each glass's atoms and volume at 0 K. Springs kept the hot anions from pairing. So fast a quench leaves more disorder than a real glass has, and the composition may really crystallise or unmix.", "cell": "Number 6 of 6. One cell's values scatter about the glass's.", "atoms_in_the_cell": {"Al": 6, "O": 67, "Si": 29}, "structure": {"method": "A learned potential's quench, last relaxed in r²SCAN+rVV10 by our DFT code.", "cubic_cell_side_angstrom": 11.544, "positions_angstrom": {"Al": [[6.7, 10.85, 8.96], [1.81, 4.99, 11.29], [0.42, 3.99, 9.09], [6.6, 0.86, 0.31], [3.73, 2.36, 4.12], [11.46, 2.64, 11.51]], "O": [[2.22, 4.22, 9.62], [4.55, 3.03, 9.78], [10.45, 1.88, 5.41], [9.42, 2.03, 8.03], [5.28, 10.13, 8.31], [6.33, 4.54, 6.75], [11.36, 2.22, 9.77], [7.65, 10.17, 10.22], [2.67, 4.58, 1.15], [6.47, 7.25, 10.25], [11.16, 5.45, 8.68], [0.8, 8.6, 6.67], [2.85, 1.02, 4.66], [1.79, 6.63, 10.91], [6.99, 4.22, 4.28], [8.92, 4.8, 6.02], [5.82, 9.07, 2.68], [11.31, 0.65, 7.67], [1.53, 11.3, 2.72], [5.13, 4.13, 0.51], [7.24, 4.82, 1.86], [5.74, 11.4, 1.35], [2.68, 10.45, 7.5], [11.25, 6.21, 5.59], [0.29, 3.26, 7.4], [6.54, 6.74, 3.57], [7.76, 2.43, 6.08], [4.01, 10.74, 3.21], [7.87, 8.79, 4.35], [8.37, 0.24, 0.64], [9.23, 6.47, 4.0], [4.48, 6.02, 5.7], [5.53, 8.4, 5.34], [4.78, 5.02, 2.88], [9.16, 1.85, 3.04], [10.43, 4.11, 4.02], [9.88, 2.41, 0.58], [3.81, 4.27, 7.57], [5.31, 7.31, 7.87], [10.09, 7.59, 7.43], [3.9, 2.64, 2.46], [11.28, 7.56, 0.71], [9.87, 0.03, 10.0], [6.65, 2.43, 8.39], [4.43, 3.37, 5.26], [3.24, 8.13, 6.49], [1.65, 9.15, 11.08], [0.25, 4.25, 11.04], [3.95, 9.54, 0.82], [1.07, 1.62, 0.75], [9.77, 9.53, 0.08], [7.07, 2.48, 0.52], [11.27, 7.88, 9.71], [4.42, 5.68, 9.73], [7.63, 0.14, 7.73], [0.26, 2.04, 3.19], [8.9, 6.58, 9.44], [4.29, 0.95, 8.23], [3.39, 10.76, 10.03], [2.14, 10.03, 4.95], [8.57, 7.17, 0.39], [10.39, 8.62, 4.97], [4.02, 8.23, 10.07], [10.67, 0.17, 1.76], [9.58, 8.53, 2.43], [7.46, 4.91, 10.87], [6.04, 0.7, 10.13]], "Si": [[6.39, 8.28, 3.97], [7.8, 1.71, 7.52], [4.76, 4.54, 6.29], [10.96, 2.06, 6.89], [5.05, 7.15, 9.47], [9.27, 8.1, 3.94], [3.78, 4.32, 9.16], [7.85, 6.47, 10.64], [0.74, 7.8, 10.98], [10.38, 6.82, 8.84], [11.07, 7.76, 6.17], [6.37, 5.22, 3.15], [10.0, 5.39, 4.93], [4.69, 7.48, 6.37], [8.93, 10.68, 10.99], [3.25, 9.39, 10.92], [9.45, 1.23, 1.54], [9.78, 8.12, 0.9], [5.33, 1.82, 9.12], [2.21, 9.34, 6.4], [0.58, 0.86, 2.08], [6.75, 4.06, 0.52], [4.89, 10.2, 1.98], [10.42, 2.5, 3.89], [3.88, 10.91, 8.49], [7.51, 4.03, 5.78], [2.63, 11.16, 3.91], [10.5, 1.08, 9.02], [4.07, 4.08, 1.73]]}}, "density": {"method": "The volume that VASP's r²SCAN+rVV10 gave after the learned potential's quench.", "known_error": "It was 4% from the measured density (root mean square) in 45 oxide glasses and dense films.", "g_per_cm3": 2.21}, "thermal_conductivity": {"method": "Calculated by the harmonic theory of Allen and Feldman, in r²SCAN+rVV10 without spin, by our plane-wave PAW DFT code. That relaxed the cell's atoms again at its volume, to 0.003 eV/Å, and found its force constants by perturbation theory, at 500 eV and Γ. They were interpolated to 4×4×4 wavevectors, with the long-ranged forces of the Born charges. A mode's diffusivity sums its couplings to the others by the heat flux, and we gave that sum's delta function a Gaussian's standard deviation of 1.5 meV, which is four spacings of the lower half of the modes. The modes have Bose–Einstein statistics, and the structure is frozen at every temperature. Anharmonicity, the long free paths of sound waves, any electrons' heat and a film's interfaces are left out.", "known_error": "It usually reads low, and it failed its check on films. For about 55 bulk oxide glasses at room temperature, it gave a median 0.8 of the measured value, and 0.65 to 1.1 for eight in ten. About a quarter of those were measured as diffusivities, which we multiplied by our own heat capacities. For 19 oxide and nitride films the median was 0.8 too, but that range was 0.5 to 1.6, and it predicted the changes between one laboratory's films no better than assuming none. In–Zn and In–Ga–Zn oxides read 0.45 to 0.75, and no oxide of Hf or Zr could be checked. Other temperatures are nearly unchecked, and the cold values can be much lower still, as Si₃N₄'s was at 100 K.", "at_300_k_w_per_m_k": 0.868, "along_x_y_and_z_at_300_k_w_per_m_k": [0.85, 0.776, 0.977], "by_temperature_w_per_m_k": {"100 K": 0.429, "150 K": 0.595, "200 K": 0.714, "250 K": 0.801, "300 K": 0.868, "400 K": 0.96, "500 K": 1.02, "600 K": 1.06}}, "dielectric_response": {"method": "Perturbation theory in r²SCAN+rVV10 by our DFT code, on a shifted 2×2×2 mesh, with the ions' part from the harmonic modes at Γ. One soft mode can dominate that part in a cell.", "known_error": "These weren't themselves checked against measurements. In 356 oxide cells both constants were a median 2% above those of a method in VASP, whose static constant erred by about 25% against measured oxides. That one was 1.6 to 1.8 times too high for five of nine films with much La or Zr, and only 0.4 to 0.6 of the four highest measured constants, those of Nb₂O₅, SrTa₂O₆, LaLuO₃ and a bismuth borate.", "electronic_dielectric_constant": 2.15, "static_dielectric_constant": 3.93, "mean_born_charges_e": {"Al": 2.57, "O": -1.6, "Si": 3.18}}, "run_times": ["r²SCAN+rVV10 relaxation, perturbation theory with a field and Allen–Feldman sums in our DFT code (102 atoms): 494 s on 16 vCPUs (AMD EPYC)."]}